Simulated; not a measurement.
{"formula": "Rb3AsCl7", "space_group": "P4/mbm", "property": "relaxed structure and formation energy", "method": {"name": "r²SCAN+rVV10", "program": "dft"}, "notes": ["A learned potential took the relaxation's first steps, and DFT finished it. No distortion of lower symmetry was looked for, except any that an order of spins or orbitals brings, so the crystal may be unstable against one.", "The hull is built from a list of measured and predicted phases of these elements, in the same method. Most of those were relaxed by a learned potential and then loosely by DFT, which in a few left the potential's cell as it was.", "A label such as Rb1 counts that element's sites, in the structure's order.", "The formation energy is relative to bcc Rb, grey As and Cl₂ molecules.", "Our list of phases has no other structure of this formula, so none was compared.", "Its gap is called direct or indirect in the zone of the magnetic cell, which is twice as large as the crystal's primitive cell and folds its bands.", "r²SCAN+rVV10 can choose the wrong magnetic order, or give one to a crystal that really has none."], "caution": "Some of these results are doubtful; see the notes after them.", "structure": {"cell": {"a": 9.685, "c": 6.867}, "sites": [["Rb", "2a", 0, 0, 0], ["Rb", "4h", 0.1755, 0.6755, 0.5], ["As", "2d", 0, 0.5, 0], ["Cl", "2b", 0, 0, 0.5], ["Cl", "4g", 0.1723, 0.6723, 0], ["Cl", "8k", 0.3798, 0.8798, 0.2497]], "relaxed_in": "r²SCAN+rVV10", "before_relaxation": {"source": "a calculated one from the Alexandria database", "space_group": "P4/mbm", "cell": {"a": 10.046, "c": 6.99}, "sites": [["Rb", "2a", 0, 0, 0], ["Rb", "4h", 0.1774, 0.6774, 0.5], ["As", "2d", 0, 0.5, 0], ["Cl", "2b", 0, 0, 0.5], ["Cl", "4g", 0.1685, 0.6685, 0], ["Cl", "8k", 0.3835, 0.8835, 0.2471]]}}, "values": {"formation_energy_eV_per_atom": -1.608, "energy_above_hull_meV_per_atom": 51, "cohesive_energy_eV_per_atom": 2.95, "band_gap_eV": 0.31, "gap_is_direct": false, "least_direct_gap_eV": 0.34, "density_g_per_cm3": 2.99, "volume_Å3_per_atom": 29.28, "magnetic_order": "antiferromagnetic", "kind_of_order_is_decided_in_this_method": true, "net_moment_μB_per_formula_unit": 0.0, "dimensions_of_bonding": 3, "is_polar": false, "nearest_neighbours_Å": {"As–Cl": 2.36, "Rb–Cl": 3.28}, "neighbours": {"Rb1": "6 Cl (2 at 3.43 and 4 at 3.59 Å) [RbCl₆ octahedron; 8 more Cl at 4.22 Å]", "Rb2": "10 Cl at 3.28 to 3.57 Å", "As": "6 Cl (2 at 2.36 and 4 at 2.38 Å) [AsCl₆ octahedron]", "Cl1": "6 Rb (2 at 3.43 and 4 at 3.57 Å)", "Cl2": "1 As at 2.36 Å and 4 Rb (2 at 3.43 and 2 at 3.59 Å)", "Cl3": "1 As at 2.38 Å and 3 Rb (1 at 3.28 and 2 at 3.38 Å)"}, "lowest_mixture_of_other_formulas": [{"formula": "Rb2AsCl6", "space_group": "Fm-3m", "share_of_atoms": 0.818, "formation_energy_eV_per_atom": -1.52, "structure_is_by_analogy": true}, {"formula": "RbCl", "space_group": "Pm-3m", "share_of_atoms": 0.182, "formation_energy_eV_per_atom": -2.282, "structure_is_from": "the Materials Project"}], "energy_above_that_mixture_meV_per_atom": 51}, "notes_on_the_results": {"notes": ["The RbCl in the mixture lies 5 meV per atom below its usual form, which is in space group Fm-3m (COD 9009736).", "In r²SCAN+rVV10, a gap as narrow as this crystal's is often half the real one, or less."], "on_the_method": {"known_error": "On compounds with a large volume per atom in our tests, it missed measured formation enthalpies by 0.06 eV per atom and volumes by 1.7% on average. Its competing phases and elements may have used any of our builds. Put on one zero, their energies agreed within 0.13 meV per atom in nine of ten, but about one magnetic run in fifty ended in another state."}}, "run_times": {"relaxation_and_ground_state": ["The learned potential PET-MAD, first guess at the structure, which DFT may not use (22 atoms): 10 s on 4 vCPUs (Intel Xeon).", "r²SCAN+rVV10 single point, 2 runs (22 atoms): 15 s (45 k-points, light settings) and 31 s (16 k-points, spin-polarised) on 4 vCPUs (Intel Xeon).", "r²SCAN+rVV10 single point, 11 runs (spin-polarised): from 9 s (22 atoms, 45 k-points, light settings) to 57 s (22 atoms, 175 k-points) on 16 vCPUs (Intel Xeon), summing to 4.5 min.", "r²SCAN+rVV10 relaxation, 2 runs (spin-polarised): 27 s (22 atoms, 72 k-points, 5 steps) and 38 s (44 atoms, 3×3×3 k-mesh, 6 steps) on 16 vCPUs (Intel Xeon).", "r²SCAN+rVV10 single point with band energies, 3 runs (44 atoms, 36 k-points, spin-polarised): from 28 s (bands at 7 k-points) to 54 s (bands at 32 k-points) on 16 vCPUs (Intel Xeon), summing to 2.3 min.", "Together these used 2.2 vCPU-hours."]}}